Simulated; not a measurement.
{"formula": "KUCl4", "space_group": "C2/c", "property": "electric field gradients and quadrupole couplings", "method": {"name": "r²SCAN+U (U = 1 eV on uranium)", "program": "dft", "known_error": "In our tests on 74 crystals, none a known magnet or with a U, 83 quadrupole couplings lay typically 10% from the measured ones, but small ones can be far off, and in four salts with nearly degenerate d orbitals Fe's Mössbauer splittings were mostly 1.6 to 3 times too large."}, "notes": ["The gradients are for atoms at rest. Vzz is the tensor's principal value of largest size. A coupling is the size of eQVzz/h, for the isotope's tabulated quadrupole moment Q (Stone, IAEA, INDC(NDS)-0833, 2021). A site's number counts its element's sites in the structure's order.", "Spin–orbit coupling is left out, which can move the gradients at and beside U. In our tests it moved some heavy elements' by next to nothing, and Bi's in Bi₂Se₃ by over half.", "The gradients are those of the magnetic state, whose order, uneven filling of the orbitals or slight distortion can give a site a gradient or an asymmetry that the structure's symmetry forbids. Where it makes a site's atoms differ, the largest is given. An NQR line leaves out the hyperfine field of that order, which would split it.", "The remaining notes are on the crystal's structure and ground state.", "The ground state's moments on uranium are the spins alone, without the orbital moments that spin–orbit coupling brings. The real moments on uranium, and their order, may be quite different, or they may vanish.", "The ground state's two gaps alone don't show whether spin–orbit coupling has inverted the bands.", "In our tests on UO₂, CeO₂ and CeF₃, the gap in r²SCAN+U was about 1 to 3 eV too narrow (against the measured gaps in Chen and Kaltsoyannis, J. Phys. Chem. C 126, 11426, 2022; Lukens et al., Chemical Science, 2023; and Itoh et al., Journal of Luminescence, 2009).", "r²SCAN+U can choose the wrong magnetic order, or give one to a crystal that really has none."], "caution": "The crystal's structure or ground state is in some doubt; see the notes after the results.", "values": {"sites": {"K": {"Vzz_1e21_V_per_m2": 0.76, "asymmetry": 0.52, "isotope": "39K", "quadrupole_coupling_size_MHz": 1.11, "highest_NQR_line_MHz": 0.58}, "U": {"Vzz_1e21_V_per_m2": null}, "Cl1": {"Vzz_1e21_V_per_m2": -6.5, "asymmetry": 0.43, "Vzz_axis": "at 88° to its shortest bond (to U)", "isotope": "35Cl", "quadrupole_coupling_size_MHz": 12.8, "highest_NQR_line_MHz": 6.62}, "Cl2": {"Vzz_1e21_V_per_m2": -6.96, "asymmetry": 0.33, "Vzz_axis": "at 88° to its shortest bond (to U)", "isotope": "35Cl", "quadrupole_coupling_size_MHz": 13.7, "highest_NQR_line_MHz": 6.99}}}, "structure": {"cell": {"a": 9.316, "b": 13.415, "c": 6.865, "beta": 123.1}, "sites": [["K", "4e", 0, 0.1399, 0.25], ["U", "4e", 0, 0.5049, 0.25], ["Cl", "8f", 0.0941, 0.3367, 0.5606], ["Cl", "8f", 0.2186, 0.054, 0.7852]], "relaxed_in": "r²SCAN+U (U = 1 eV on uranium)", "starting_structure": "a calculated one from the Alexandria database"}, "ground_state": {"method": "r²SCAN+U", "program": "dft", "energy_above_hull_meV_per_atom": 93, "magnetic_order": "ferromagnetic", "kind_of_order_is_decided_in_this_method": false}, "notes_on_the_results": {"notes": ["In 10²¹ V/m², Vzz comes out as −10.4 (asymmetry 0.27) at U. That isn't given as a value, since the f shell may be partly filled, and this calculation can't be relied on for which of its orbitals are filled.", "By Löwdin's projections, Cl1's p orbital along the axis of Vzz holds 1.90 electrons, and the two across it 1.78 each on average; Cl2's p orbital along the axis of Vzz holds 1.91 electrons, and the two across it 1.78 each on average. These counts move charge from anions to cations, so they compare only between sites with like neighbours, and to about 0.03 electron. In our tests an imbalance of under 0.2 electron followed the gradient poorly.", "The remaining notes are on the crystal's structure and ground state.", "The crystal lies 93 meV per atom above another structure of this formula, one from our own calculations in space group Pnma.", "The magnetic order is undecided, since the lowest states are too close to rank with confidence.", "The electrons with a U may settle in several states, and this is the lowest that a search found in this cell."]}, "run_times": {"this_property": ["r²SCAN+U single point with electric field gradients (12 atoms, 120 k-points, spin-polarised): 76 s on 16 vCPUs (Intel Xeon).", "r²SCAN+U single point (12 atoms, 120 k-points, spin-polarised): 53 s on 16 vCPUs (Intel Xeon).", "Together these used 34 vCPU-minutes."]}}